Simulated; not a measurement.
{"formula": "CuPtTaO6", "space_group": "P4_2nm", "property": "orbital make-up of the electronic states", "method": {"name": "r²SCAN+U (U = 3 eV on Cu), with Löwdin's projections of the states", "program": "our DFT code", "known_error": "In our tests on eleven compounds of Cr to Ni, VASP's U, which acts on other orbitals than our DFT code's, gave the d states 1 to 9 points more of the valence edge, in one made the lowest empty state another band's, and moved the d states' centre up by up to 0.4 eV and the anion's p down by up to 0.6 in the five where those were compared, while another choice of orbitals often changes a share by 10 to 60% of itself."}, "notes": ["Our DFT code projects the states on free atoms' orbitals, made orthogonal by Löwdin's method, and our own script averages over energy, so counts and shares are approximate.", "A shell's centre is the mean energy of the middle 80% of its filled states, over all its element's atoms, and its marks are the means around their 10% and 90% points. Its count includes its share of the bonds, so a formally empty shell has one too.", "What a shell has below the lowest energy that is counted, as in the 2s bands of N, O and F, is left out, so its count can be short.", "Energies are from the Fermi level, and states are counted down to −12 eV. A shell may have gaps between its marks, so its centre is a mean and needn't be a level. Weight in a distant band can pull a mark far out, and the centre too.", "The U lowers the filled states of the shell that it acts on and raises the empty ones, so these figures depend on its size.", "Densities of states are of both spins, and are converged to about 5%, except beside narrow peaks and in dips. Those at the Fermi level are averaged over about 0.1 eV, so beside a steep edge they take in its tail.", "The rest of the states lies in shells that aren't named, such as most elements' outer s, or in no orbital, as between the atoms. Most metals' empty p shells aren't projected on, so their neighbours' counts and shares take in part of that weight.", "These states are calculated without spin–orbit coupling, which would split Pt 5d and Ta 5d.", "The remaining notes are on the crystal's structure and ground state.", "r²SCAN+U can choose the wrong magnetic order, or give one to a crystal that really has none."], "caution": "The crystal's structure or ground state is in some doubt; see the notes after the results.", "structure": {"cell": {"a": 4.609, "c": 9.248}, "sites": [["Cu", "2a", 0, 0, 0], ["Pt", "2a", 0, 0, 0.3352], ["Ta", "2a", 0, 0, 0.6684], ["O", "4c", 0.1966, 0.1966, 0.5039], ["O", "4c", 0.1955, 0.1955, 0.172], ["O", "4c", 0.2009, 0.2009, 0.8273]], "relaxed_in": "r²SCAN+U (U = 3 eV on Cu)", "starting_structure": "a calculated one from the Alexandria database"}, "values": {"filled_shells": {"Cu 3d": {"electrons_per_atom": 9.0, "centre_eV": -4.5, "lower_mark_eV": -6.5, "upper_mark_eV": -2.1}, "Pt 5d": {"electrons_per_atom": 7.4, "centre_eV": -4.25, "lower_mark_eV": -7.1, "upper_mark_eV": -0.6}, "Ta 5d": {"electrons_per_atom": 2.3, "centre_eV": -4.6, "lower_mark_eV": -7.1, "upper_mark_eV": -1.8}, "O 2p": {"electrons_per_atom": 4.9, "centre_eV": -3.58, "lower_mark_eV": -6.7, "upper_mark_eV": -1.0}}, "states_at_the_fermi_level_per_eV_per_atom": 0.27, "mean_states_per_eV_per_atom_in_ranges_from_the_fermi_level": {"−1.5 to 0 eV": 0.59, "−0.3 to 0 eV": 0.51, "0 to 0.3 eV": 0.2, "0 to 1.5 eV": 0.15}, "shares_at_the_fermi_level_percent": {"O 2p": 56, "Pt 5d": 24, "Cu 3d": 15, "Ta 5d": 2, "the rest": 3}, "states_at_the_fermi_level_per_eV_per_atom_of_its_element": {"Cu 3d": 0.36, "Pt 5d": 0.57, "Ta 5d": 0.041, "O 2p": 0.23}}, "ground_state": {"method": "r²SCAN+U", "program": "our DFT code", "energy_above_hull_meV_per_atom": 81, "magnetic_order": "ferromagnetic", "kind_of_order_is_decided_in_this_method": false}, "notes_on_the_results": {"notes": ["Within 1.5 eV of the Fermi level the density of states, per eV and atom and averaged over about 0.1 eV, is highest (0.84) at −1.40 eV. Within 1.5 eV of the Fermi level it is lowest (0.001) at the upper end of that range.", "The remaining notes are on the crystal's structure and ground state.", "The magnetic order is undecided, since the lowest states are too close to rank with confidence.", "The electrons with a U may settle in several states, and this is the lowest that a search found in this cell.", "The crystal comes out as a metal with its U, which suits insulators: a U favours moments, and an order of charges or orbitals that would open a gap can be missed.", "Spin–orbit coupling takes the ground state's density of states at the Fermi level from 0.27 to 0.33 per eV per atom."]}, "run_times": {"this_property": ["Our DFT code, r²SCAN+U single point with density of states (18 atoms, 256 k-points, 1,372-point k-mesh for the density of states, spin-polarised): 1.9 min on 16 vCPUs (Intel Xeon)."]}}